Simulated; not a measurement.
{"formula": "Bi2Se2ICl", "space_group": "P3m1", "property": "band gap", "method": {"name": "HSE06, without phonons or spin–orbit coupling, but for the values that name the coupling", "program": "dft", "known_error": "In our tests on 56 compounds of Tl, Pb or Bi, HSE06 without spin–orbit coupling missed the measured gap by 0.5 eV on average, and was usually too wide."}, "notes": ["HSE06's band edges were sought on its k-mesh, at points where the ground state's bands lie at or near their edges, and where its own levels pointed to a narrower gap. So a place that symmetry doesn't fix is usually taken from those bands, and is only rough.", "The change that spin–orbit coupling makes to the gap is from HSE06 made self-consistent with it.", "The gap with the coupling is the one to compare with measurement.", "In our tests on 16 gaps under 4 eV, HSE06 with the coupling was 0.2 eV narrower than measured on average, and it can be 1 eV narrower in an ionic crystal.", "Coordinates of k are in the reciprocal axes of the conventional cell.", "The remaining notes are on the crystal's structure and ground state.", "The ground state's two gaps alone don't show whether spin–orbit coupling has inverted the bands."], "values": {"band_gap_eV": 1.57, "gap_type": "indirect", "valence_top_at": "near k = (0.13, 0, 0.17)", "conduction_bottom_at": "Γ", "least_direct_gap_eV": 1.68, "least_direct_gap_at": "Γ", "band_gap_with_spin_orbit_eV": 0.79, "least_direct_gap_with_spin_orbit_eV": 0.84}, "structure": {"cell": {"a": 4.159, "c": 12.87}, "sites": [["Bi", "1a", 0, 0, 0], ["Bi", "1b", "1/3", "2/3", 0.4663], ["Se", "1a", 0, 0, 0.3485], ["Se", "1b", "1/3", "2/3", 0.8809], ["I", "1c", "2/3", "1/3", 0.6357], ["Cl", "1c", "2/3", "1/3", 0.131]], "relaxed_in": "r²SCAN+rVV10", "starting_structure": "a calculated one from the Open Quantum Materials Database"}, "ground_state": {"method": "r²SCAN+rVV10", "program": "dft", "energy_above_hull_meV_per_atom": 19, "band_gap_eV": 1.27, "band_gap_with_spin_orbit_eV": 0.58, "magnetic_order": "none"}, "notes_on_the_results": {"notes": ["At their nearest, the two edges' k-points lie 0.23 Å⁻¹ apart."]}, "run_times": {"this_property": ["HSE06 single point with band energies (6 atoms, 144 k-points, bands at 2 k-points): 75 s on 16 vCPUs (Intel Xeon).", "HSE06+SOC single point with band energies (6 atoms, 144 k-points, bands at 3 k-points): 3.0 min on 32 vCPUs (AMD EPYC).", "Together these used 1.9 vCPU-hours."]}}